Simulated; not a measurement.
{"formula": "La3Mg2Sn4", "space_group": "C2/m", "property": "electric field gradients and quadrupole couplings", "method": {"name": "r²SCAN", "program": "dft", "known_error": "In our tests on 74 crystals, 83 quadrupole couplings of various elements lay typically 10% from the measured ones, and within 25% four times in five, though small ones can be far off."}, "notes": ["The gradients are for atoms at rest. Vzz is the tensor's principal value of largest size. A coupling is the size of eQVzz/h, for the isotope's tabulated quadrupole moment Q (Stone, IAEA, INDC(NDS)-0833, 2021). A site's number counts its element's sites in the structure's order.", "Spin–orbit coupling is left out, which can move the gradients at and beside Sn. In our tests it moved some heavy elements' by next to nothing, and Bi's in Bi₂Se₃ by over half."], "caution": "Some of these results are doubtful; see the notes after them.", "structure": {"cell": {"a": 12.635, "b": 4.675, "c": 9.507, "beta": 112.15}, "sites": [["La", "2a", 0, 0, 0], ["La", "4i", 0.3794, 0, 0.3117], ["Mg", "4i", 0.3086, 0, 0.6435], ["Sn", "4i", 0.0823, 0, 0.3896], ["Sn", "4i", 0.2893, 0, 0.9369]], "relaxed_in": "r²SCAN", "starting_structure": "a calculated one from the Alexandria database"}, "values": {"sites": {"La1": {"Vzz_1e21_V_per_m2": -2.64, "asymmetry": 0.46, "Vzz_axis": "at 74° to its shortest bond (to Sn)", "isotope": "139La", "quadrupole_coupling_size_MHz": 13.2, "highest_NQR_line_MHz": 2.76}, "La2": {"Vzz_1e21_V_per_m2": 3.07, "asymmetry": 0.86, "Vzz_axis": "at 70° to its shortest bond (to Sn)", "isotope": "139La", "quadrupole_coupling_size_MHz": 15.3, "highest_NQR_line_MHz": 3.02}, "Mg": {"Vzz_1e21_V_per_m2": 0.64, "asymmetry": 0.41, "isotope": "25Mg", "quadrupole_coupling_size_MHz": 3.08, "highest_NQR_line_MHz": 0.896}, "Sn1": {"Vzz_1e21_V_per_m2": 11.0, "asymmetry": 0.34}, "Sn2": {"Vzz_1e21_V_per_m2": -21.1, "asymmetry": 0.15}}}, "ground_state": {"method": "r²SCAN", "program": "dft", "energy_above_hull_meV_per_atom": 27, "magnetic_order": "none"}, "notes_on_the_results": {"notes": ["At Mg, Sn1 and Sn2, a coarser mesh of k-points may change the gradient by up to a quarter, or by 0.04 × 10²¹ V/m² where it is small.", "Where the asymmetry is near 1, Vzz's sign and axis say little."]}, "run_times": {"this_property": ["r²SCAN single point with electric field gradients, 2 runs (9 atoms): 24 s (810 k-points) and 36 s (1,617 k-points) on 16 vCPUs (AMD EPYC)."]}}